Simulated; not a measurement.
{"formula": "CoNi2Bi2S2", "space_group": "C2/m", "property": "magnetic ground state among collinear orders", "method": {"name": "r²SCAN", "program": "dft", "known_error": "On metals of V to Ni other than oxides and halides in our tests, it told rightly whether a magnet has a net moment or is an antiferromagnet in 82 of 96, made strong magnets' net moments 14% too large on average, and gave moments to 13 of 22 that have no magnetic order. Its competing phases and elements may have used any of our builds. Put on one zero, their energies agreed within 0.13 meV per atom in nine of ten, but about one magnetic run in fifty ended in another state."}, "notes": ["The moments are spins alone, and a site's is that within a sphere whose radius is about 0.4 of its atom's shortest bond.", "A label such as Ni1 counts that element's sites, in the structure's order.", "The values with spin–orbit coupling rest on a further run, with no atom moved and the spins started along c. All the others leave it out.", "Plain r²SCAN's moments in the antiferromagnetic metals that we tested were about right where the measured ones are large, but 1 to 2 μB too high where those are about 2 μB or less. Plain r²SCAN also gives moments, small or large, to many metals that have no magnetic order."], "caution": "Some of these results are doubtful; see the notes after them.", "structure": {"cell": {"a": 10.973, "b": 8.096, "c": 7.968, "beta": 133.66}, "sites": [["Co", "4e", 0.25, 0.25, 0], ["Ni", "4g", 0, 0.2669, 0], ["Ni", "4i", 0.2668, 0, 0.2764], ["Bi", "4i", 0.0117, 0, 0.7771], ["Bi", "4i", 0.4994, 0, 0.7508], ["S", "8j", 0.229, 0.2318, 0.7092]], "relaxed_in": "r²SCAN", "starting_structure": "a calculated one, made by putting other elements into a structure from the Materials Project or the Crystallography Open Database and relaxing it with the learned potential PET-OMat"}, "values": {"magnetic_order": "antiferromagnetic", "kind_of_order_is_decided_in_this_method": true, "net_moment_μB_per_formula_unit": 0.0, "site_moments_μB": {"Co": [1.16, -1.16], "Ni1": [0.11, -0.11]}, "with_spin_orbit": {"sizes_of_spin_moments_μB": {"Co": 1.28}}, "without_it_on_the_same_k_points": {"sizes_of_spin_moments_μB": {"Co": 1.17}}, "list_of_orders": [{"order": "the ground state's order (spins opposed in all of the Co–Co pairs at 4.02 Å, none at 5.52 Å and none at 5.77 Å)", "energy_meV_per_magnetic_atom": -9.4}, {"order": "spins opposed in none of the Co–Co pairs at 4.02 Å, none at 5.52 Å and all at 5.77 Å", "energy_meV_per_magnetic_atom": -7.4}, {"order": "parallel spins", "energy_meV_per_magnetic_atom": 0}, {"order": "spins opposed in all of the Co–Co pairs at 4.02 Å, none at 5.52 Å and all at 5.77 Å", "energy_meV_per_magnetic_atom": 0.4}]}, "ground_state": {"method": "r²SCAN", "program": "dft", "energy_above_hull_meV_per_atom": 49}, "notes_on_the_results": {"notes": ["By their coarse meshes of k-points, the list's energies can be several meV off.", "Spins are opposed in all of the Co–Co pairs at 4.05 Å and in none at 5.49 Å. The spins form alternating (010) layers, 4.0 Å apart.", "This is the lowest state found from nine collinear starts. The list's distances and energies, per Co, are from rougher runs with fewer k-points, on the structure relaxed from parallel spins. With the two compared states relaxed and with the full k-points, this state lies 14.2 meV per Co below parallel spins. The list leaves out further states, from +9.3 up.", "Spin–orbit coupling takes the ground state's density of states at the Fermi level from 0.29 to 0.40 per eV per atom."]}}